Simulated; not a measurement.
{"formula": "YPdCuSi2", "space_group": "I-4m2", "property": "orbital make-up of the electronic states", "method": {"name": "r²SCAN, with Löwdin's projections of the states", "program": "our DFT code", "known_error": "In our tests on 61 crystals, our DFT code and VASP agreed within 0.05 eV on a centre and 1 point on a share nine times in ten, but another choice of orbitals often changes a share by 10 to 60% of itself, and typically moves a centre by 0.1 eV, or by 0.3 for an early metal's d and 0.7 for a metal's p."}, "notes": ["Our DFT code projects the states on free atoms' orbitals, made orthogonal by Löwdin's method, and our own script averages over energy, so counts and shares are approximate.", "A shell's centre is the mean energy of the middle 80% of its filled states, over all its element's atoms, and its marks are the means around their 10% and 90% points. Its count includes its share of the bonds, so a formally empty shell has one too.", "Energies are from the Fermi level, and states are counted down to −12 eV, or −17 for Y 4d and Si 3p. A shell may have gaps between its marks, so its centre is a mean and needn't be a level. Weight in a distant band can pull a mark far out, and the centre too.", "Densities of states are of both spins, and are converged to about 5%, except beside narrow peaks and in dips. Those at the Fermi level are averaged over about 0.1 eV, so beside a steep edge they take in its tail.", "The rest of the states lies in shells that aren't named, such as most elements' outer s, or in no orbital, as between the atoms. Most metals' empty p shells aren't projected on, so their neighbours' counts and shares take in part of that weight.", "The d shell of Y is wide enough to take in part of the neighbours' states, so its weight in the filled states and at the Fermi level can be too high."], "structure": {"cell": {"a": 4.034, "c": 10.02}, "sites": [["Y", "2a", 0, 0, 0], ["Pd", "2c", 0, 0.5, 0.25], ["Cu", "2d", 0, 0.5, 0.75], ["Si", "4e", 0, 0, 0.3835]], "relaxed_in": "r²SCAN", "starting_structure": "a calculated one from the Open Quantum Materials Database"}, "values": {"filled_shells": {"Y 4d": {"electrons_per_atom": 2.2, "centre_eV": -2.71, "lower_mark_eV": -8.0, "upper_mark_eV": -0.4}, "Pd 4d": {"electrons_per_atom": 9.3, "centre_eV": -4.07, "lower_mark_eV": -5.8, "upper_mark_eV": -1.9}, "Cu 3d": {"electrons_per_atom": 9.7, "centre_eV": -3.56, "lower_mark_eV": -4.7, "upper_mark_eV": -2.4}, "Si 3p": {"electrons_per_atom": 3.1, "centre_eV": -3.6, "lower_mark_eV": -6.7, "upper_mark_eV": -0.8}}, "states_at_the_fermi_level_per_eV_per_atom": 0.31, "mean_states_per_eV_per_atom_in_ranges_from_the_fermi_level": {"−1.5 to 0 eV": 0.52, "−0.3 to 0 eV": 0.34, "0 to 0.3 eV": 0.29, "0 to 1.5 eV": 0.24}, "shares_at_the_fermi_level_percent": {"Si 3p": 35, "Y 4d": 29, "Pd 4d": 13, "Cu 3d": 7, "the rest": 15}, "states_at_the_fermi_level_per_eV_per_atom_of_its_element": {"Y 4d": 0.46, "Pd 4d": 0.2, "Cu 3d": 0.12, "Si 3p": 0.28}}, "ground_state": {"method": "r²SCAN", "program": "our DFT code", "energy_above_hull_meV_per_atom": 0, "magnetic_order": "none"}, "notes_on_the_results": {"notes": ["Within 1.5 eV of the Fermi level the density of states, per eV and atom and averaged over about 0.1 eV, is highest (0.67) at −1.00 eV. Within 1.5 eV of the Fermi level it is lowest (0.16) at +1.15 eV."]}, "run_times": {"this_property": ["Our DFT code, r²SCAN single point with density of states (5 atoms, 10×10×10 k-mesh, 18×18×18 k-mesh for the density of states): 48 s on 4 vCPUs (AMD EPYC)."]}}